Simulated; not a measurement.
{"formula": "CdZn4Se5", "space_group": "I-4m2", "property": "point defect", "of": {"defect": "Al on Zn's site", "site": ["Zn", "4e", 0, 0, 0.3944]}, "method": {"name": "DD-RSH-CAM supercell at one k-point, with the atoms held where r²SCAN left them after a search in PBEsol, and corrected for its size", "program": "VASP 6.6.1, with our DFT code for the band gap and the permittivities, and pydefect 0.10.1 for the correction", "known_error": "Seventeen donors' levels were 0.19 eV from measured ones on average, but the six deeper than 0.1 eV were 0.4 off and the worst 1.7."}, "notes": ["Charges from +1 to −1 were calculated, in a supercell of 90 atoms whose images lie 12.2 Å apart. There, at one mean-value k-point, away from Γ, VASP relaxed eleven defect structures with PBEsol, and then, with r²SCAN, the best at each charge that the defect held. A relaxation stops, often at its first step in the second functional, once it is predicted to gain under 4 meV more in the first or 8 meV in the second, and that gain is counted. One that runs out of steps may have up to 50 meV left. The size correction (after Kumagai and Oba) uses a static permittivity of 9.6 to 9.8 by axis. Of two sites it is on the one that is lowest at a charge of +1, by 0.02 eV in PBEsol. Its other charges were started only there, and on another site its levels may differ.", "Only the nearest neighbours are listed, so longer bonds may be left out.", "A shallow level's depth isn't the hybrid's own, since the model takes its mass and permittivity from the study in r²SCAN.", "The remaining notes are on the crystal's structure and ground state.", "The gap in r²SCAN is typically 20 to 30% too narrow, by our tests."], "caution": "The crystal's structure or ground state is in some doubt; see the notes after the results.", "structure": {"cell": {"a": 4.057, "c": 28.986}, "sites": [["Cd", "2a", 0, 0, 0], ["Zn", "4e", 0, 0, 0.2019], ["Zn", "4e", 0, 0, 0.3944], ["Se", "2c", 0, 0.5, 0.25], ["Se", "4f", 0, 0.5, 0.0578], ["Se", "4f", 0, 0.5, 0.6537]], "relaxed_in": "r²SCAN", "starting_structure": "a calculated one from the Materials Project"}, "values": {"host_band_gap_eV": 2.7, "stable_charges": [1, 0], "transition_levels": [{"charges": "+1/0", "above_valence_band_eV": 2.68, "below_conduction_band_eV": 0.02, "kind": "shallow donor"}]}, "ground_state": {"method": "r²SCAN", "program": "our DFT code", "energy_above_hull_meV_per_atom": 9, "magnetic_order": "none"}, "notes_on_the_results": {"notes": ["VASP then ran DD-RSH-CAM on three of the defect's structures and on the perfect cell, with the atoms held. Those are the states that were stable in r²SCAN or might become so, and the hybrid hasn't tested any other charge. The valence-band top is the perfect cell's highest level, moved by r²SCAN's step from its k-point to the true top, and the gap of 2.7 eV is DD-RSH-CAM's by our DFT code. DD-RSH-CAM's share of exact exchange falls from 100% at short range to 16% at long range, which is the inverse of the crystal's electronic permittivity, and is half way between at 0.4 Å.", "As the Fermi level rises through the gap, the defect's charge goes from +1 to 0. (+1/0) is shallow: no deeper state of its electron was found, and a hydrogen-like model with a calculated band mass of 0.13 free-electron masses binds it by roughly 0.019 eV. No negative state was found to be stable in the gap.", "Counting from the valence-band top, the study from r²SCAN's energies, in HSE06's gap of 2.1 eV, has (+1/0) shallow, about 0.019 eV from the conduction-band bottom by a hydrogen-like model.", "At a charge of +1, it has 4 Se at 2.41 Å, where Zn had 4 Se at 2.46 Å.", "In DD-RSH-CAM some of the charge is in a band at a charge of 0, so that state is left out.", "At a charge of −1 the extra electrons spread widely from each of the search's usual starting structures that settled in PBEsol, whose conduction band lies too low. So three distorted starting structures were relaxed again at a k-point where that band lies 0.95 eV higher. The lowest structure that kept those electrons localised was relaxed in r²SCAN at the usual k-point, and kept them there too.", "These further numbers aren't settled. A state at a charge of 0 isn't counted, since some of the charge is in a band. If it is counted, then by DD-RSH-CAM's own states, at +1, 0 and −1, (+1/0) lies 0.44 eV inside the conduction band. The energy of so spread an electron depends on the cell. At its one k-point, the perfect crystal's lowest empty level lies 0.83 eV above the conduction-band bottom, and the electron gains up to 0.22 eV by exchange with itself.", "The remaining notes are on the crystal's structure and ground state.", "Learned potentials relaxed some other structures of this formula and put them higher, and DFT didn't calculate them, so one may still be lower."]}, "run_times": {"this_property": ["Our DFT code, r²SCAN DFPT permittivity and Born charges with their ground state (10 atoms, 81 k-points, 200-point k-mesh for the density and further k-points of its own for the field's response): 48 s on 16 vCPUs (AMD EPYC).", "Our DFT code, RPA@r²SCAN dielectric matrix at one q-point with its ground state (10 atoms, 9 k-points, 995 empty bands, 150 eV screening cutoff): 52 s on 16 vCPUs (AMD EPYC).", "Our DFT code, DD-RSH-CAM single point (10 atoms, 49 k-points): 58 s on 16 vCPUs (AMD EPYC).", "Our DFT code, DD-RSH-CAM's screened stand-in single point with band energies (10 atoms, 49 k-points, bands at 1 k-point): 95 s on 16 vCPUs (AMD EPYC).", "Our DFT code, r²SCAN single point (10 atoms, 49 k-points): 10 s on 4 vCPUs (AMD EPYC).", "Our DFT code, HSE06 single point with band energies (10 atoms, 49 k-points, bands at 1 k-point): 58 s on 16 vCPUs (AMD EPYC).", "Our DFT code, r²SCAN single point with band energies (10 atoms, 81 k-points, bands at 4 k-points): 14 s on 4 vCPUs (AMD EPYC).", "Our DFT code, r²SCAN DFPT Γ-point phonons, permittivity and Born charges with their ground state (10 atoms, 81 k-points, 200-point k-mesh for the density and further k-points of its own for the field's response): 99 s on 16 vCPUs (AMD EPYC).", "pydefect, finite-size charge corrections, 13 runs: 2 to 3 s each on 4 vCPUs, summing to 32 s.", "Its runs, timed or not, include those on the perfect crystal, and the semilocal search for the defect's structures."]}}